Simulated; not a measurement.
{"formula": "K2TlRhF6", "space_group": "Fm-3m", "property": "refractive index and optical absorption", "method": {"name": "r²SCAN by independent particles, moved to HSE06's gap, without excitons, local fields, phonons or spin–orbit coupling", "program": "dft", "known_error": "In our tests on 54 crystals with direct gaps over 1.2 eV, it missed the refractive index measured below the gap by 3% on average, while Abbe numbers were about a quarter too high, and absorption near the edge was often only half the measured."}, "notes": ["If p, d or f levels of Tl form a band edge, spin–orbit coupling mixes them, which can brighten a weak or forbidden transition, though not one that parity forbids.", "If this gap lies between the filled and the empty d levels of Rh, excitations within that shell can absorb light far below it.", "The onsets share the error of HSE06's gap. In our tests on 13 compounds of Ru, Rh or Os without moments, to which it gave under 2.3 eV, HSE06's gap was always wider than the measured one, by 0.35 eV on average.", "In our tests on five halides of Tl or Pb, HSE06's gap with the coupling was 0.4 to 1.0 eV narrower than the measured one.", "Coordinates of k are in the reciprocal axes of the conventional cell.", "The remaining notes are on the crystal's structure and ground state.", "In our tests on compounds of Rh, Ir, Pd, Pt or Au with oxygen or a halogen, the gap in r²SCAN was typically 30 to 50% narrower than HSE06's, which may itself be too wide.", "With spin–orbit coupling a gap in r²SCAN is usually too narrow, so it needn't be nearer the real one than the gap without."], "caution": "Some of these results are doubtful; see the notes after them.", "structure": {"cell": {"a": 9.032}, "sites": [["K", "8c", 0.25, 0.25, 0.25], ["Tl", "4a", 0, 0, 0], ["Rh", "4b", 0.5, 0.5, 0.5], ["F", "24e", 0.2806, 0, 0]], "relaxed_in": "r²SCAN", "starting_structure": "a calculated one from the Materials Project"}, "values": {"refractive_index_at_long_wavelengths": 1.67, "electronic_permittivity": 2.8, "refractive_index_at_589_nm": 1.71, "abbe_number": 23, "onset_of_direct_absorption_at_1_per_μm_eV": 4.26, "onset_above_band_gap_eV": 0.03, "onset_of_direct_absorption_at_10_per_μm_eV": 4.97, "direct_absorption_at_589_nm_per_μm": 0, "efficiency_of_an_ideal_solar_cell_0.5_μm_thick_by_direct_absorption_percent": 0.0}, "ground_state": {"method": "r²SCAN", "program": "dft", "energy_above_hull_meV_per_atom": 74, "magnetic_order": "none"}, "notes_on_the_results": {"notes": ["Every transition is moved up by 1.60 eV, which makes the least direct gap 4.24 eV, as in HSE06. That is also its band gap, to within 0.02 eV.", "The transition across r²SCAN's least direct gap, at a point near k = (0.51, 0.51, 0.02), is weak: its Kane energy 2|p|²/m is 0.02 eV, as a mean over polarisations. That is summed over the 3 transitions within about 0.03 eV of the lowest. The first transition at that point whose mean Kane energy is 1 eV or more lies 1.02 eV higher.", "Up to 11 eV, the mean ε₂, smoothed by 0.1 eV, has peaks of 5.5 at 5.4 eV, 2.2 at 8.1 eV and 3.4 at 8.9 eV.", "Spin–orbit coupling, which is left out, narrows the least direct gap by 0.12 eV, and may move the onsets by as much."]}, "run_times": {"this_property": ["HSE06 single point with band energies (10 atoms, 4×4×4 k-mesh, bands at 3 k-points): 24 s on 16 vCPUs (Intel Xeon).", "r²SCAN single point with independent-particle optics (10 atoms, 5×5×5 k-mesh, 87 bands, k·p interpolation between the k-points): 36 s on 4 vCPUs (Intel Xeon).", "r²SCAN single point with independent-particle optics (10 atoms, 5×5×5 k-mesh, 1 k-point for the optics, 24 empty bands): 11 s on 4 vCPUs (Intel Xeon).", "Together these used 9.5 vCPU-minutes."]}}